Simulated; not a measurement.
{"formula": "BaZn(SeO3)2", "space_group": "P2_1/c", "property": "orbital make-up of the electronic states", "method": {"name": "r²SCAN, with Löwdin's projections of the states", "program": "our DFT code", "known_error": "In our tests on 61 crystals, our DFT code and VASP agreed within 0.05 eV on a centre and 1 point on a share nine times in ten, but another choice of orbitals often changes a share by 10 to 60% of itself, and typically moves a centre by 0.1 eV, or by 0.3 for an early metal's d and 0.7 for a metal's p."}, "notes": ["Our DFT code projects the states on free atoms' orbitals, made orthogonal by Löwdin's method, and our own script averages over energy, so counts and shares are approximate.", "A shell's centre is the mean energy of the middle 80% of its filled states, over all its element's atoms, and its marks are the means around their 10% and 90% points. Its count includes its share of the bonds, so a formally empty shell has one too.", "What a shell has below the lowest energy that is counted, as in the 2s bands of N, O and F, is left out, so its count can be short.", "In our tests against measurement (in arXiv:1505.05245 and arXiv:2007.11150), r²SCAN put the d states of Zn and Cd 1.6 to 3.2 eV too high.", "Energies are from the valence-band top, and states are counted down to −12 eV, or −17 for Ba 5p and Zn 3d. A shell may have gaps between its marks, so its centre is a mean and needn't be a level. Weight in a distant band can pull a mark far out, and the centre too.", "The shares of the highest filled and the lowest empty state are means over any states that are degenerate with them. Those within 0.3 eV can differ, since a flatter band nearby can outweigh that state.", "The rest of the states lies in shells that aren't named, such as most elements' outer s, or in no orbital, as between the atoms. Most metals' empty p shells aren't projected on, so their neighbours' counts and shares take in part of that weight.", "The empty d shell of Ba is projected on for the shares, and not for the counts.", "The d shell of Ba is wide enough to take in part of the neighbours' states, so its weight in the filled states can be too high.", "These states are calculated without spin–orbit coupling, which would split Ba 5p and Se 4p.", "The remaining notes are on the crystal's structure and ground state.", "The gap in r²SCAN is typically 20 to 30% too narrow, by our tests."], "caution": "The crystal's structure or ground state is in some doubt; see the notes after the results.", "structure": {"cell": {"a": 5.552, "b": 16.6, "c": 8.53, "beta": 123.26}, "sites": [["Ba", "4e", 0.0237, 0.2186, 0.1482], ["Zn", "4e", 0.2616, 0.0806, 0.9044], ["Se", "4e", 0.2852, 0.5661, 0.1701], ["Se", "4e", 0.4508, 0.6326, 0.8362], ["O", "4e", 0.0849, 0.6491, 0.6904], ["O", "4e", 0.1079, 0.6533, 0.1036], ["O", "4e", 0.191, 0.5298, 0.3184], ["O", "4e", 0.3667, 0.0928, 0.1638], ["O", "4e", 0.4548, 0.2179, 0.5408], ["O", "4e", 0.4563, 0.1521, 0.8225]], "relaxed_in": "r²SCAN", "starting_structure": "a calculated one from the Materials Project"}, "values": {"filled_shells": {"Ba 5p": {"electrons_per_atom": 6.0, "centre_eV": -10.17, "lower_mark_eV": -10.9, "upper_mark_eV": -9.2}, "Zn 3d": {"electrons_per_atom": 9.9, "centre_eV": -4.32, "lower_mark_eV": -5.7, "upper_mark_eV": -2.3}, "Se 4p": {"electrons_per_atom": 2.2, "centre_eV": -4.65, "lower_mark_eV": -6.6, "upper_mark_eV": -1.1}, "O 2p": {"electrons_per_atom": 5.0, "centre_eV": -2.45, "lower_mark_eV": -6.3, "upper_mark_eV": -0.5}}, "shares_within_0.3_eV_of_the_valence_band_top_percent": {"O 2p": 73, "Se 4p": 11, "Zn 3d": 2, "Ba 5d": 2, "the rest": 12}, "shares_within_0.3_eV_of_the_conduction_band_bottom_percent": {"Se 4p": 46, "O 2p": 27, "Ba 5d": 4, "the rest": 23}, "shares_of_the_highest_filled_state_percent": {"O 2p": 70, "Se 4p": 12, "Ba 5d": 2, "Zn 3d": 2, "the rest": 13}, "shares_of_the_lowest_empty_state_percent": {"Se 4p": 44, "O 2p": 25, "Ba 5d": 5, "the rest": 26}}, "ground_state": {"method": "r²SCAN", "program": "our DFT code", "energy_above_hull_meV_per_atom": 0, "magnetic_order": "none"}, "notes_on_the_results": {"notes": ["The highest energy at which Ba 5p holds most of the states is −9.53 eV, and the next band begins 3.10 eV above that.", "The remaining notes are on the crystal's structure and ground state.", "Learned potentials relaxed some other structures of this formula and put them higher, and DFT didn't calculate them, so one may still be lower."]}, "run_times": {"this_property": ["Our DFT code, r²SCAN single point with density of states, 2 runs (40 atoms, 60 k-points, 320-point k-mesh for the density of states): 2.4 to 2.5 min each on 16 vCPUs (AMD EPYC).", "Of these, the runs added for the analysis of the shells (methods run: r²SCAN) used 38 vCPU-minutes.", "Of these, the runs added for the analysis of the band edges (methods run: r²SCAN) used 39 vCPU-minutes.", "A calculation may also rest on runs that weren't added for it."]}}